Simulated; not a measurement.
{"formula": "Al2S3", "space_group": "I4_1/amd", "property": "point defect", "of": {"defect": "interstitial H"}, "method": {"name": "r²SCAN supercell at one k-point, searched from several starting structures in PBEsol, corrected for its size, and set against HSE06's band edges", "program": "VASP 6.6.1, with our DFT code for the band edges and the permittivity, and pydefect 0.10.1 for the correction", "known_error": "Hydrogen's levels were 0.07 eV from measured ones on average in eight semiconductors; formation energies were 0.5 eV off for Schottky and Frenkel pairs, nearly all in halides, and a like calculation of neutral oxygen vacancies was 0.8 eV off."}, "notes": ["Charges from +1 to −1 were calculated, in a supercell of 80 atoms whose images lie 10.0 Å apart. There, at one mean-value k-point, away from Γ, VASP relaxed twelve defect structures with PBEsol, and then, with r²SCAN, the best at each charge that the defect held. A relaxation stops, often at its first step in the second functional, once it is predicted to gain under 4 meV more in the first or 8 meV in the second, and that gain is counted. One that runs out of steps may have up to 50 meV left. The size correction (after Kumagai and Oba) uses a static permittivity of 10.2 to 10.7 by axis.", "Only its likeliest places were calculated, so a lower one may have been missed. Only the nearest neighbours are listed, so longer bonds may be left out. HSE06 often makes so wide a gap too narrow, by a few tenths of an eV or, in the widest, by over 2 eV, so levels may lie further from one edge or both than is given, and one just inside the true gap may be missed. The edges' error also passes into the formation energies of charged states, and of those with a shallow or localised carrier.", "The remaining notes are on the crystal's structure and ground state.", "The gap in r²SCAN is typically 20 to 30% too narrow, by our tests."], "values": {"host_band_gap_eV": 2.59, "stable_charges": [1, -1], "transition_levels": [{"charges": "+1/-1", "above_valence_band_eV": 2.08, "below_conduction_band_eV": 0.51}], "formation_energy_with_fermi_level_at_valence_band_top_eV": {"+1": -0.34, "-1": 3.81}, "formation_energy_with_fermi_level_in_mid_gap_eV": 0.95, "growth_for_these_energies": {"favours_the_defect": "most", "chemical_potentials_from_elements_at_0_K_eV": {"H": -0.71}, "in_equilibrium_with": ["H₂ gas at 1000 K and 1 bar"]}}, "structure": {"origin_choice": 2, "cell": {"a": 7.049, "c": 29.966}, "sites": [["Al", "8c", 0, 0, 0], ["Al", "8e", 0, 0.25, 0.2047], ["Al", "16h", 0, 0.0204, 0.6683], ["S", "16h", 0, 0.0072, 0.7496], ["S", "16h", 0, 0.013, 0.078], ["S", "16h", 0, 0.0192, 0.4131]], "relaxed_in": "r²SCAN", "starting_structure": "a calculated one from the Materials Project"}, "ground_state": {"method": "r²SCAN", "program": "our DFT code", "energy_above_hull_meV_per_atom": 0, "magnetic_order": "none"}, "notes_on_the_results": {"notes": ["Aligned by the mean electrostatic potential, HSE06's valence-band top lies 0.46 eV below r²SCAN's, and its conduction-band bottom 0.05 eV above r²SCAN's, whose gap is 2.07 eV with the supercell's settings. Unless it is said below, a deep level stays put while those edges move, so its depth changes by that edge's shift.", "The level (+1/−1) takes more than one electron at once (negative U), and there the charge 0 lies 0.46 eV higher by a hydrogen-like estimate.", "At a charge of +1, it has 1 S at 1.37 Å. At a charge of −1, it has 1 Al at 1.60 Å.", "H₂ is taken as no richer than at 1000 K and 1 bar, and all else is at 0 K. Steam and hydrogen's other gaseous compounds are counted only as solids at 0 K, so in a crystal that hydrogen reduces easily the true formation energy is higher. With the Fermi level less than 0.34 eV above the valence-band top its energy is below zero, so it would form until it had pushed the Fermi level back."]}, "run_times": {"this_property": ["Our DFT code, r²SCAN single point (40 atoms, 25 k-points): 17 s on 4 vCPUs (AMD EPYC).", "Our DFT code, HSE06 single point with band energies (40 atoms, 25 k-points, bands at 1 k-point): 2.5 min on 32 vCPUs (AMD EPYC).", "Our DFT code, r²SCAN single point with band energies (40 atoms, 25 k-points, bands at 4 k-points): 9 s on 16 vCPUs (AMD EPYC).", "Our DFT code, r²SCAN DFPT Γ-point phonons, permittivity and Born charges with their ground state (40 atoms, 25 k-points, further k-points of its own for the field's response): 2.0 min on 16 vCPUs (AMD EPYC).", "pydefect, finite-size charge corrections, 12 runs: 2 to 3 s each on 4 vCPUs, summing to 30 s.", "Its runs, timed or not, include those on the perfect crystal, and any on an element, but not those behind its hull of competing phases."]}}